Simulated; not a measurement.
{"formula": "Ho4Ir7Ge6", "space_group": "Im-3m", "property": "relaxed structure and formation energy", "method": {"name": "r²SCAN", "program": "our DFT code", "known_error": "On compounds of trivalent lanthanides with 4f in the core in our tests, it missed measured volumes by 1.5% and five formation enthalpies by 0.1 eV per atom on average. Its competing phases and elements may have used any of our builds. Put on one zero, their energies agreed within 0.13 meV per atom in nine of ten, but about one magnetic run in fifty ended in another state."}, "notes": ["A learned potential took the relaxation's first steps, and DFT finished it. No distortion of lower symmetry was looked for, except any that an order of spins or orbitals brings, so the crystal may be unstable against one.", "The values with spin–orbit coupling rest on a further run, with no atom moved. All the others leave it out. The coupling's change in the states at the Fermi level is from a coarse mesh of k-points, which in our tests left it up to 0.06 per eV per atom off.", "The hull is built from a list of measured and predicted phases of these elements, in the same method. Most of those were relaxed by a learned potential and then loosely by DFT, which in a few left the potential's cell as it was.", "The states at the Fermi level are averaged over about 0.1 eV.", "A label such as Ir1 counts that element's sites, in the structure's order.", "The formation energy is relative to hcp Ho (taken without spin, though weak 5d moments would lower that metal by about 20 meV per atom in r²SCAN with 4f frozen), fcc Ir and diamond Ge.", "Our list of phases has no other structure of this formula, so none was compared.", "Ho is calculated as trivalent, with its 4f electrons held in the core, so their moment and levels are left out. Its PAW file is pslibrary's, regenerated with an added f projector that was set by agreement with VASP.", "Holding 4f in the core leaves false steps in formation energy from one lanthanide to the next. The energy above the hull mostly cancels these steps. A frozen 4f shell overstates the lanthanides' contraction.", "Its values with spin–orbit coupling are our DFT code's without it, plus the changes that VASP finds in r²SCAN, since our DFT code can't add it with our PAW files that hold 4f electrons in the core."], "values": {"formation_energy_eV_per_atom": -0.973, "energy_above_hull_meV_per_atom": 0, "band_gap_eV": 0.0, "states_at_fermi_level_per_eV_per_atom": 0.3, "unenhanced_sommerfeld_coefficient_mJ_per_K2_per_mol_of_atoms": 0.7, "density_g_per_cm3": 14.04, "volume_Å3_per_atom": 16.98, "magnetic_order_without_4f_moments": "none", "formation_energy_with_spin_orbit_eV_per_atom": -0.964, "band_gap_with_spin_orbit_eV": 0.0, "states_at_fermi_level_with_spin_orbit_per_eV_per_atom": 0.33, "dimensions_of_bonding": 3, "is_polar": false, "nearest_neighbours_Å": {"Ir–Ge": 2.57, "Ho–Ir": 2.94}, "neighbours": {"Ho": "6 Ir at 2.94 Å and 6 Ge at 3.00 Å [distorted cuboctahedron]", "Ir1": "6 Ge at 2.65 Å [octahedron]", "Ir2": "4 Ge at 2.57 Å, 4 Ho at 2.94 Å and 4 Ir at 2.94 Å", "Ge": "5 Ir (4 at 2.57 and 1 at 2.65 Å) and 4 Ho at 3.00 Å"}, "shortest_distances_of_other_pairs_Å": {"Ge–Ge": 3.02}, "lowest_mixture_of_other_formulas": [{"formula": "HoIr2Ge2", "space_group": "P4/nmm", "share_of_atoms": 0.735, "formation_energy_eV_per_atom": -0.83, "structure_is_by_analogy": true}, {"formula": "HoIrGe", "space_group": "Pnma", "share_of_atoms": 0.176, "formation_energy_eV_per_atom": -1.045, "structure_is_from": "the Materials Project"}, {"formula": "HoIr2", "space_group": "Fd-3m", "share_of_atoms": 0.088, "formation_energy_eV_per_atom": -0.92, "structure_is_from": "the Materials Project"}], "energy_above_that_mixture_meV_per_atom": -97}, "structure": {"cell": {"a": 8.326}, "sites": [["Ho", "8c", 0.25, 0.25, 0.25], ["Ir", "2a", 0, 0, 0], ["Ir", "12d", 0.25, 0, 0.5], ["Ge", "12e", 0.3187, 0, 0]], "relaxed_in": "r²SCAN", "before_relaxation": {"source": "a calculated one from the Materials Project", "space_group": "Im-3m", "cell": {"a": 8.394}, "sites": [["Ho", "8c", 0.25, 0.25, 0.25], ["Ir", "2a", 0, 0, 0], ["Ir", "12d", 0.25, 0, 0.5], ["Ge", "12e", 0.3175, 0, 0]]}}, "notes_on_the_results": {"notes": ["The relaxed crystal is itself among the listed phases, one from the Materials Project, and the Materials Project or the COD lists a sample in its space group.", "No lower state came from starting with parallel spins."]}, "run_times": {"relaxation_and_ground_state": ["The learned potential PET-OMat, first guess at the structure, which DFT may not use (17 atoms): 8 s on 4 vCPUs (AMD EPYC).", "Our DFT code, r²SCAN single point, 5 runs (17 atoms): from 9 s (5×5×5 k-mesh, light settings) to 17 s (7×7×7 k-mesh) on 4 vCPUs (AMD EPYC), summing to 72 s.", "Our DFT code, r²SCAN relaxation (17 atoms, 5×5×5 k-mesh, 4 steps): 8 s on 16 vCPUs (AMD EPYC).", "Our DFT code, r²SCAN single point with band energies (17 atoms, 6×6×6 k-mesh, bands at 47 k-points): 12 s on 16 vCPUs (AMD EPYC)."]}}